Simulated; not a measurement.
{"film": "amorphous InGaZnO₄ of low density (5.24 g/cm³)", "defect": "an oxygen vacancy", "series": "Oxygen vacancies in amorphous InGaZnO₄ of low density (5.24 g/cm³), from site to site", "method": "Plane-wave PAW DFT in our DFT code, at the one k-point (¼, ¼, ¼) and at the film's own fixed lattice. r²SCAN found the structures, with the middle of a smooth cutoff at 330 eV in the searches and then at 540 eV. HSE06, DD-PBE0 and HISS are single points at those structures, at 510 eV. DD-PBE0 has 1/ε∞ = 0.307 of exact exchange, by the film's calculated ε∞, and HISS is a double range-separated hybrid. An even number of electrons was relaxed without spin, and then tested for a lower magnetic state in r²SCAN, but in the hybrids only at saddles with a narrow gap. \"HSE06, relaxed\" is no single point, but has each structure converged again in HSE06. At each charge DFT relaxed starting structures about the site, and for a full shell that stayed there a learned potential proposed more. The lowest form at the site was taken, which needn't be the lowest in the cell. Where hops were searched, it then settled, step by step, into any lower minimum that it reaches with its electrons kept, either over less than 0.2 eV or, if that minimum is no hop away, by a way no higher than its lowest hop. Values are for the settled form unless they say otherwise. A vacancy lies at that O site of the perfect film which is left over when all O are matched to those by the least movement, so it can move while trapped electrons stay on some of the same metals. An ionised one often settles at another site, and its main level then includes that move. Annealing, which wasn't done, would let an ionised one find lower sites and the glass close up further about it, and so raise its levels. A formation energy has the Fermi level at the conduction edge, counts O from ½O₂ and H from ½H₂ at rest, and has Kumagai and Oba's correction for a charge's images. A level (q/q′) is the Fermi level at which those charges tie. Levels are counted from the same method's conduction edge in the perfect cell, with its atoms at rest, so a negative one is in the gap and a positive one in the band. That edge is at Γ, from a 2×2×2 mesh. Electrons that spread over more than a quarter of the atoms are the band's, and give no value. Atoms' shares and charges, lengths and harmonic wavenumbers are r²SCAN's. A free energy adds the ideal gas and three modes for each atom that comes or goes, and no other change in the film's vibrations or edges. To see whether the glass itself had relaxed, each full shell's form was undone, with any missing O put back in the best of up to 25 holes. A form one hop away wasn't, and may include such a gain. It's the end of one of the lowest few hops, and others may end lower. In, Ga and Zn count as bonded to O within 2.65, 2.35 and 2.5 Å, and to H within 2.45, 2.2 and 2.25. A bond to O is broken or made if it passes that by 0.15 Å on both sides. Coordinates are in Å from the O, the vacant site, the H or the middle of two H.", "film's_making": "The film is modelled by 8 cubic, periodic and stoichiometric cells of 168 atoms, with no surface and no hydrogen of their own. A learned potential cooled each from a melt, at 10 K/ps from 1,900 to 700 K, in a swollen box that it then released, which left it less dense, with wider voids. r²SCAN relaxed the cells to zero pressure, though a cube keeps a shear stress of about 1 GPa, and aged them: it put a vacancy (neutral, and +2) or a proton at each O, or a hydride beside each metal atom, relaxed, undid that and relaxed again, and kept any form that was over 0.04 eV lower with no O–O or metal–metal bond. A wider search can still find lower ones. A sputtered or ALD film isn't made so, and its structure may differ.", "known_errors": "At 34 sites r²SCAN's search was repeated with twice the effort and another seed. Of their 60 forms, 49 kept their energy within 0.05 eV. Seven came out lower, by up to 0.4 eV (about 30% of r²SCAN's gap), and four higher, by up to 0.75. Forms in five compositions were relaxed again in cells eight times as large, in r²SCAN at the lower cutoff and with no new search. Some bare vacancies then gave their electrons to the band, and fell by 0.4 to 1.5 eV (30% of r²SCAN's gap or more), so the small cell can hold forms that a film wouldn't. They were all three neutral ones whose filled level lay within 0.3 eV of the conduction edge, three of 13 from there to 0.7, and seven of nine at +1 within 0.6, but none of 13 deeper forms. With electrons kept at the defect, 39 levels moved by 0.05 eV (root mean square; 4% of that gap), and 81 formation energies by 0.06, but 20 others, in which more than five atoms move over 0.5 Å, by 0.18 (15%). At the same structures, 16 r²SCAN levels differed in VASP by 0.04 eV, and 40 formation energies by 0.07 (root mean squares; 3 and 5% of the gap). From each method's conduction edge, 29 levels lay on average 0.57 eV higher in r²SCAN than in the RPA with G₀W₀'s edge, and 0.40 higher in HSE06 (19 and 14% of G₀W₀'s gap). DD-PBE0's and HISS's differed from the RPA's by 2 and 5% of it (root mean squares), though their gaps are 17% wider. Where the ionised vacancy barely stays at its site, how far it settles depends on the search. ", "lab_check": "We found no measured thermodynamic level or formation energy of this defect in an amorphous film, so those and their trends with composition are unchecked. In crystalline ZnO, each method makes the vacancy deep, with no stable +1 charge, as is observed. Its filled level's depth there was 32% (1.0 eV) less than its absorption peak's energy in HSE06, which misses our bar of 0.8 eV, and 9 to 11% less in DD-PBE0 and HISS. With no bar set, 53 neutral vacancies' filled levels in amorphous InGaZnO₄ were compared with the mean optical depths of states in two sorts of transistor, which were put down to vacancies only by comparison with DFT. On average HSE06's were 17 and 31% too shallow, DD-PBE0's 36 and 13% too deep, and HISS's within 15%. HSE06's gap of amorphous InGaZnO₄ is 21% under measured ones, and DD-PBE0's and HISS's are 8 to 9% over.", "cell": {"atoms": "In24 Ga24 Zn24 O96", "side_Å": 13.19, "film's_density_g/cm³": 5.24}, "site": "cell 5, site 98 (InGaZn), an O that was chosen at random, apart from its cell's others", "that_O_in_the_perfect_film": {"its_metals_(and_how_many_O_each_has)": "Ga at 1.85 Å (4 O), Zn at 1.95 Å (4 O), In at 2.12 Å (5 O)", "Bader_charge_e": -1.3, "electron's_potential_energy_over_the_mean_at_O_eV": 0.5, "atoms_within_3.5_Å_xyz": "O 0.00 0.00 0.00; Ga -1.58 -0.21 -0.94; Zn -0.21 0.33 1.91; In 1.12 0.68 -1.67; O -0.78 -0.28 -2.61; O 0.49 2.59 -0.91; O -1.84 -2.01 -0.65; Zn -1.72 -2.01 1.32; O -2.57 1.31 -0.80; O -0.34 -1.56 2.59; O 1.07 -2.88 0.50; O 1.07 1.65 2.51; O -1.86 1.31 2.28; Zn 1.07 2.90 1.03; O 1.61 -1.91 -2.17; In -0.38 -2.56 -2.14"}, "cell's_gap_eV": {"r²SCAN": 1.35, "HSE06": 2.49, "DD-PBE0": 3.74, "HISS": 3.38, "HSE06, relaxed": 2.54}, "calculated_static_permittivity_in_the_correction": 10.0, "charges": [{"charge": "+2", "starting_structures": "28, of which 1 went to another place or bonding", "film's_change": {"furthest_move": "Ga by 0.96 Å", "move_over_0.5_Å": "1 Ga and 1 Zn", "bonds_made": "1 Ga–O"}, "atoms_within_3.5_Å_xyz": "In 1.08 0.59 -1.88; O 0.44 2.34 -0.88; Zn -0.29 0.29 2.62; O -0.89 -0.32 -2.48; O -1.78 -1.99 -0.59; O 1.04 -2.50 0.39; Ga -2.40 -0.46 -1.36; O -2.53 1.23 -0.62; Zn -1.79 -1.93 1.35; O 1.18 1.43 2.35; O -0.38 -1.62 2.61; Zn 1.05 2.83 1.06; O 1.63 -1.77 -2.19; In -0.31 -2.57 -2.04; O -1.89 1.31 2.40; Ga 1.33 -2.37 2.18", "formation_energy_eV": {"r²SCAN": 2.79, "HSE06": 3.03, "DD-PBE0": 4.12, "HISS": 4.01, "HSE06, relaxed": 3.09}, "of_which_the_images'_correction_in_r²SCAN_eV": 0.52, "a_lower_form_one_hop_away": {"hop": "the vacancy moves", "barrier_in_r²SCAN_eV": 0.5, "formation_energy_eV": {"r²SCAN": 2.64, "HSE06": 2.83, "DD-PBE0": 3.91, "HISS": 3.83, "HSE06, relaxed": 2.89}}}, {"charge": "+1", "starting_structures": "5, of which 5 gave electrons to the conduction band", "no_form": "r²SCAN found none here, and the hybrids weren't tried."}, {"charge": "0", "starting_structures": "34, of which 10 gave electrons to the conduction band", "trapped_electrons": {"of_the_highest_filled_level": "Ga with 3 O has 21% (and gains 0.76 e), Zn with 3 O has 16% (and gains 0.34 e)", "closest_of_those_metals": "Ga–Zn at 2.51 Å, against 3.20 in the perfect film"}, "film's_change": {"furthest_move": "Ga by 0.42 Å"}, "atoms_within_3.5_Å_xyz": "Ga -1.32 -0.12 -0.61; Zn -0.33 0.33 1.65; In 1.13 0.72 -1.85; O -0.69 -0.26 -2.43; O 0.47 2.51 -0.90; O -1.81 -1.97 -0.61; O 1.03 -2.68 0.42; O -2.53 1.30 -0.86; O 1.02 1.50 2.36; Zn -1.79 -1.97 1.36; O -0.36 -1.53 2.59; Zn 1.06 2.89 1.03; O -1.91 1.31 2.31; In -0.37 -2.52 -2.07; O 1.64 -1.90 -2.21; Ga 1.29 -2.36 2.19", "trapped_electrons'_Kohn–Sham_level_eV": {"r²SCAN": -0.67, "HSE06": -1.27, "DD-PBE0": -2.33, "HISS": -1.78}, "formation_energy_eV": {"r²SCAN": 3.55, "HSE06": 3.39, "DD-PBE0": 3.51, "HISS": 3.83}}], "level_(+2/0)_from_the_conduction_edge_eV": {"r²SCAN": 0.38, "HSE06": 0.18, "DD-PBE0": -0.3, "HISS": -0.09}, "that_level_with_the_lower_forms_one_hop_away_eV": {"r²SCAN": 0.46, "HSE06": 0.28, "DD-PBE0": -0.2, "HISS": 0.0}, "stable_charge_at_the_conduction_edge,_before_any_hop": {"r²SCAN": "+2", "HSE06": "+2", "DD-PBE0": "0", "HISS": "0"}, "those_methods_agree_on_it": false, "repeats": [{"method": "Exact exchange with RPA correlation in our DFT code, on r²SCAN's orbitals, with a screening cutoff of 200 eV and at the same k-point and structures. The program warns of so coarse a mesh, but in one InGaZnO₄ cell a 2×2×2 one moved a level and two barriers by under 0.01 eV (about 1% of a barrier). The gap and the edge are G₀W₀'s, on r²SCAN, with a 2×2×2 mesh and a screening cutoff of 100 eV, and the images' correction is r²SCAN's.", "cell's_gap_eV": 3.03, "level_(+2/0)_from_the_conduction_edge_eV": -0.14}], "notes": ["At charge 0, relaxing in HSE06 led to another structure, with a move of 0.6 Å, so that has no value.", "In HISS, the other charge is the stable one after that hop."], "note_on_the_runs": "A run of rough relaxations has up to four, with the time of all and the steps of the longest.", "run_times": ["rough r²SCAN relaxations of a search, in our DFT code, 22 runs (167 to 168 atoms): 59 to 391 s each on 8 vCPUs (AMD EPYC).", "relaxations with a learned potential, and not DFT, 2 runs (167 atoms): 5 to 6 s each on one shared H100.", "r²SCAN relaxation and single point, in our DFT code, 3 runs (167 to 168 atoms): 238 to 262 s each on 8 vCPUs (AMD EPYC).", "single points in HSE06, DD-PBE0, HISS, with the search for lower states, in our DFT code, 3 runs (167 to 168 atoms): 42 to 46 s each on one H200.", "HSE06 relaxation and single point, in our DFT code, 3 runs (167 to 168 atoms): 23 to 27 s each on one H200.", "rough r²SCAN relaxations of a search, in our DFT code, 2 runs (167 atoms): 254 to 465 s each on 4 vCPUs (AMD EPYC, Intel Xeon).", "the molecule O₂ in each method, in our DFT code (2 atoms): 46 s on one H200.", "r²SCAN force constants by finite differences, in our DFT code (168 atoms): 311 s on 8 vCPUs (AMD EPYC).", "single point with r²SCAN, then GW, in our DFT code (168 atoms): 46 s on one H200.", "single point with r²SCAN, then the RPA, in our DFT code, 2 runs (167 atoms): 97 to 102 s each on one H200.", "single points in r²SCAN, HSE06, DD-PBE0, HISS, with the search for lower states, in our DFT code (168 atoms): 127 s on one H200.", "single points in HSE06, with the search for lower states, in our DFT code (168 atoms): 38 s on one H200."]}